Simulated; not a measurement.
{"formula": "Ca5ScAu6", "space_group": "Cmmm", "property": "Mössbauer parameters", "of": {"nucleus": "197Au"}, "method": {"name": "r²SCAN", "program": "dft", "known_error": "Those of linear gold(I) were 11 to 38% too small, and those of square-planar gold(III) up to 1.9 mm/s off, most of all where the measured one is near zero."}, "notes": ["Spin–orbit coupling is left out, which can move the gradients at and beside Au. In our tests it moved some heavy elements' by next to nothing, and Bi's in Bi₂Se₃ by over half.", "Where the asymmetry is near 1, the signs and Vzz's axis say little.", "The line was fitted to shifts from −1.47 to +2.45 mm/s, so one outside that range may be further off."], "caution": "Some of these results are doubtful; see the notes after them.", "structure": {"cell": {"a": 5.018, "b": 15.268, "c": 7.105}, "sites": [["Ca", "2a", 0, 0, 0], ["Ca", "4i", 0, 0.333, 0], ["Ca", "4j", 0, 0.3302, 0.5], ["Sc", "2d", 0, 0, 0.5], ["Au", "4l", 0, 0.5, 0.2799], ["Au", "8n", 0, 0.1548, 0.2612]], "relaxed_in": "r²SCAN", "starting_structure": "a calculated one from the Alexandria database"}, "values": {"sites": {"Au1": {"isomer_shift_mm_per_s": null, "quadrupole_splitting_mm_per_s": -0.79, "Vzz_1e21_V_per_m2": -6.56, "asymmetry": 0.92, "Vzz_axis": "along a"}, "Au2": {"isomer_shift_mm_per_s": null, "quadrupole_splitting_mm_per_s": -0.76, "Vzz_1e21_V_per_m2": -7.17, "asymmetry": 0.13, "Vzz_axis": "towards a neighbouring Sc"}}}, "ground_state": {"method": "r²SCAN", "program": "dft", "energy_above_hull_meV_per_atom": 43, "magnetic_order": "none"}, "notes_on_the_results": {"notes": ["The parameters are for atoms at rest. Velocities are for the γ ray of 77.3 keV. The splitting has the sign of eQVzz, for the ground level's tabulated quadrupole moment Q of +547 mb (Stone, IAEA, INDC(NDS)-0833, 2021). A site's number counts its element's sites in the structure's order.", "At Au1 the isomer shift comes out as +5.74 mm/s.", "At Au1, a coarser mesh of k-points changes the quadrupole splitting by 0.14 mm/s.", "At Au2 the isomer shift comes out as +6.61 mm/s.", "At Au2, a coarser mesh of k-points changes the quadrupole splitting by 0.11 mm/s.", "By Löwdin's projections in the DFT code, Au1's d orbitals hold 9.68 electrons, and dxy + dx²−y² − (dxz + dyz)/2 − dz² is +0.02, with z along the axis of Vzz; Au2's d orbitals hold 9.68 electrons, and dxy + dx²−y² − (dxz + dyz)/2 − dz² is +0.01, with z along the axis of Vzz. These counts move charge from anions to cations, so they compare only between sites with like neighbours, and to about 0.03 electron. A positive imbalance makes Vzz more positive, but uneven p orbitals, which aren't counted, often outweigh it.", "The isomer shift is against a source in Pt, from the density at the nucleus by a straight line that is fitted to the measured shifts of 12 sites. It misses those by nearly a fifth of their range, so the shift isn't given as a value."]}, "run_times": {"this_property": ["r²SCAN single point with electric field gradients (12 atoms, 648 k-points): 2.7 min on 4 vCPUs (Intel Xeon).", "r²SCAN single point with electric field gradients on a coarser k-mesh as a check (12 atoms, 320 k-points): 45 s on 4 vCPUs (Intel Xeon).", "r²SCAN single point (12 atoms, 320 k-points): 22 s on 16 vCPUs (Intel Xeon).", "Together these used 20 vCPU-minutes."]}}